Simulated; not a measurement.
{"formula": "ScNi2", "space_group": "Fd-3m", "property": "the formation energy and the cohesive energy", "method": {"name": "the RPA on formation and cohesion, starting from the crystal as relaxed in r²SCAN", "program": "VASP 6.6.1", "as_run": ["VASP calculated the energy by the RPA, with exact exchange, on r²SCAN's orbitals, for the structure that r²SCAN relaxed, and moved no atom."], "by_quantity": ["formation energy, cohesive energy: RPA"], "in_general": "Exact exchange plus correlation in the random-phase approximation (RPA), on r²SCAN's orbitals, for the relaxed crystal, its elements and most free atoms, without vibrations. It takes metals and magnets. In our tests it missed 41 measured formation enthalpies by 0.05 eV per atom on average, and r²SCAN by 0.07. Twelve light insulators' cohesive energies were 0.1 to 0.4 eV per atom below the measurements in Goldzak et al. (2022). VASP gives the exchange and correlation energies. In a second check, our DFT code repeats them for the crystal and most elements, but no free atom. Our own scripts combine and extrapolate runs with several cutoffs, k-meshes, boxes and frozen cores.", "caveats": ["The error is judged from the changes with the k-mesh and from tests against a second program. The cohesive energy's error also has an allowance for the free atoms, which is largest, and partly a guess, for an open d shell. Both errors leave out the RPA's own error.", "The RPA's orbitals, r²SCAN's and not PBEsol's, were chosen here partly because they matched measured energies and volumes slightly better, in tests that may have included this crystal."]}, "notes": ["VASP calculated the energy by the RPA, with exact exchange, on r²SCAN's orbitals, for the structure that r²SCAN relaxed, and moved no atom.", "The error is judged from the changes with the k-mesh and from tests against a second program. The cohesive energy's error also has an allowance for the free atoms, which is largest, and partly a guess, for an open d shell. Both errors leave out the RPA's own error. Between two forms of one formula the elements cancel, which usually leaves an error of 0.01 to 0.025 eV per atom. The calculations went as far as 64 k-points for ScNi₂, with reduced cutoffs on the finest mesh."], "structure": {"origin_choice": 2, "cell": {"a": 6.848}, "sites": [["Sc", "8a", 0.125, 0.125, 0.125], ["Ni", "16d", 0.5, 0.5, 0.5]], "relaxed_in": "r²SCAN", "starting_structure": "a measured one from the Crystallography Open Database"}, "values": {"formation_energy_by_the_RPA_in_eV_per_atom": -0.48, "cohesive_energy_by_the_RPA_in_eV_per_atom": 4.63}, "notes_on_the_results": {"notes": ["Formation energy by the RPA: −0.48 ± 0.05 eV per atom, from hcp Sc (space group P6_3/mmc) and ferromagnetic fcc Ni (space group Fm-3m), whose energies were found beforehand. r²SCAN makes the moments of metallic Ni too large, so the magnetic part of its energy is the RPA's on PBEsol's orbitals, which in VASP changes the metal's energy by only 0.001 eV for each Ni atom. Solid Sc and Ni are as r²SCAN+rVV10 relaxed them.", "r²SCAN itself gives a formation energy of −0.488 eV per atom. From the RPA's forms of the elements, without the false moments that it gives metallic Sc, it would give about −0.50.", "Cohesive energy by the RPA: 4.63 ± 0.42 eV per atom, from free atoms, without zero-point motion. For comparison, it gives 3.9 ± 0.3 for hcp Sc and 4.3 ± 0.6 for ferromagnetic fcc Ni, in eV per atom.", "r²SCAN itself gives a cohesive energy of 4.93 eV per atom. On the same structure as the RPA, exact exchange alone gives −2.6 eV per atom, so that without correlation the crystal wouldn't be bound."], "on_the_method": {"uncertainty_of_the_calculation": {"formation energy": "0.05 eV per atom", "cohesive energy": "0.42 eV per atom"}}}, "run_times": {"this_calculation": ["Choice of k-meshes: 2 s on 4 vCPUs (AMD EPYC).", "VASP, r²SCAN ground state (6 atoms, 12×12×12 k-mesh): 2.3 min on 16 vCPUs (Intel Xeon).", "VASP, RPA@r²SCAN total energy with its ground state (6 atoms, 3×3×3 k-mesh, 460 eV cutoff, all bands, 307 eV response cutoff): 22 min on 32 vCPUs (AMD EPYC).", "VASP, RPA@r²SCAN total energy at reduced cutoffs with its ground state, 2 runs (6 atoms, 380 eV cutoff, bands to 220 eV, 150 eV response cutoff): 2.6 min (3×3×3 k-mesh) and 5.9 min (32 k-points) on 16 vCPUs (Intel Xeon).", "VASP, RPA@r²SCAN total energy at reduced cutoffs with its ground state (6 atoms, 4×4×4 k-mesh, 380 eV cutoff, bands to 220 eV, 150 eV response cutoff): 7.2 min on 32 vCPUs (Intel Xeon).", "Together these used 19 vCPU-hours."]}}